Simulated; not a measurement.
{"material": "amorphous Si₈₇Ge₁₃ oxide", "nominal_atomic_percent": {"Ge": 4.33, "O": 66.67, "Si": 29.0}, "how_its_cells_were_made": "The learned potential PET-MAD-S 1.6 cooled 6 melts of about 100 atoms (starting temperature 4000 to 4500 K) at 89 to 99 K/ps, with its pressure corrected to DFT's, to 45% of their starting temperature, and then to 300 K in a few ps. VASP, in r²SCAN+rVV10 without spin, then relaxed each glass's atoms and volume at 0 K. Springs kept the hot anions from pairing. So fast a quench leaves more disorder than a real glass has, and the composition may really crystallise or unmix.", "cell": "Number 1 of 6. One cell's values scatter about the glass's.", "atoms_in_the_cell": {"Ge": 4, "O": 66, "Si": 29}, "structure": {"method": "A learned potential's quench, last relaxed in r²SCAN+rVV10 by our DFT code.", "cubic_cell_side_angstrom": 11.194, "positions_angstrom": {"Ge": [[7.09, 3.78, 6.62], [7.9, 2.53, 1.71], [6.03, 9.57, 0.36], [1.42, 10.97, 3.28]], "O": [[4.76, 3.16, 4.33], [10.29, 6.79, 2.09], [2.05, 7.31, 5.34], [4.9, 10.45, 1.33], [9.16, 5.54, 4.23], [5.63, 0.78, 4.75], [8.05, 9.95, 8.31], [5.24, 8.3, 10.71], [2.37, 10.88, 1.83], [7.89, 4.84, 9.53], [6.56, 10.66, 10.31], [5.51, 5.85, 0.3], [4.15, 1.44, 2.54], [1.25, 9.29, 3.68], [10.14, 5.88, 8.99], [3.79, 8.35, 3.74], [0.19, 5.89, 6.76], [0.63, 4.68, 1.86], [10.41, 3.42, 9.71], [7.28, 8.93, 1.37], [1.52, 11.03, 7.07], [0.73, 6.43, 11.17], [6.24, 7.82, 3.56], [7.33, 10.33, 3.55], [10.61, 10.53, 0.49], [9.66, 5.1, 0.28], [3.08, 4.45, 2.79], [2.25, 0.51, 4.64], [6.71, 1.83, 2.74], [10.86, 7.32, 4.63], [7.33, 3.82, 4.89], [3.18, 6.89, 10.33], [5.56, 3.14, 7.06], [0.21, 1.79, 0.32], [6.5, 9.96, 5.97], [10.37, 1.02, 6.94], [5.41, 9.42, 8.18], [7.74, 7.43, 8.85], [1.91, 6.84, 2.76], [1.19, 8.91, 10.63], [8.35, 2.72, 7.26], [4.15, 2.38, 9.07], [11.0, 10.55, 8.99], [9.76, 2.93, 5.09], [3.7, 1.31, 6.77], [4.66, 5.85, 4.39], [11.15, 0.59, 2.74], [6.05, 0.73, 8.07], [5.5, 6.19, 9.02], [1.16, 7.25, 8.69], [1.99, 3.29, 10.41], [1.07, 5.02, 4.44], [9.69, 8.69, 10.09], [9.98, 8.06, 7.6], [5.68, 4.48, 2.38], [8.73, 8.17, 3.51], [7.18, 5.44, 7.13], [5.1, 7.8, 6.0], [0.88, 1.66, 8.85], [7.04, 3.44, 0.48], [8.88, 3.58, 2.67], [4.41, 3.55, 0.19], [8.23, 0.76, 5.45], [3.76, 10.01, 6.13], [3.45, 1.13, 11.19], [8.98, 1.26, 1.2]], "Si": [[10.97, 6.81, 8.0], [7.07, 5.98, 8.65], [4.96, 7.44, 4.43], [8.82, 3.97, 4.23], [10.92, 5.76, 1.04], [6.54, 10.5, 8.69], [1.63, 7.38, 10.23], [10.96, 9.68, 10.36], [9.71, 6.92, 3.59], [5.14, 9.3, 6.58], [0.54, 2.57, 10.14], [3.47, 2.6, 10.5], [5.32, 1.84, 3.57], [10.54, 0.77, 1.22], [9.21, 1.83, 6.18], [2.81, 0.13, 6.13], [5.69, 4.32, 0.77], [0.33, 0.46, 7.94], [4.81, 6.8, 10.37], [0.75, 6.34, 5.34], [6.98, 11.09, 4.93], [3.75, 0.38, 1.39], [1.69, 5.22, 2.95], [4.88, 1.84, 7.74], [7.37, 8.82, 2.99], [4.53, 4.52, 3.5], [9.49, 4.75, 9.9], [8.86, 8.58, 8.69], [2.22, 8.01, 3.86]]}}, "density": {"method": "The volume that VASP's r²SCAN+rVV10 gave after the learned potential's quench.", "known_error": "It was 4% from the measured density (root mean square) in 45 oxide glasses and dense films.", "g_per_cm3": 2.56}, "thermal_conductivity": {"method": "Calculated by the harmonic theory of Allen and Feldman, in r²SCAN+rVV10 without spin, by our plane-wave PAW DFT code. That relaxed the cell's atoms again at its volume, to 0.003 eV/Å, and found its force constants by perturbation theory, at 500 eV and Γ. They were interpolated to 4×4×4 wavevectors, with the long-ranged forces of the Born charges. A mode's diffusivity sums its couplings to the others by the heat flux, and we gave that sum's delta function a Gaussian's standard deviation of 1.5 meV, which is four spacings of the lower half of the modes. The modes have Bose–Einstein statistics, and the structure is frozen at every temperature. Anharmonicity, the long free paths of sound waves, any electrons' heat and a film's interfaces are left out.", "known_error": "It usually reads low, and it failed its check on films. For about 55 bulk oxide glasses at room temperature, it gave a median 0.8 of the measured value, and 0.65 to 1.1 for eight in ten. About a quarter of those were measured as diffusivities, which we multiplied by our own heat capacities. For 19 oxide and nitride films the median was 0.8 too, but that range was 0.5 to 1.6, and it predicted the changes between one laboratory's films no better than assuming none. In–Zn and In–Ga–Zn oxides read 0.45 to 0.75, and no oxide of Hf or Zr could be checked. Other temperatures are nearly unchecked, and the cold values can be much lower still, as Si₃N₄'s was at 100 K.", "at_300_k_w_per_m_k": 0.911, "along_x_y_and_z_at_300_k_w_per_m_k": [0.983, 0.868, 0.881], "by_temperature_w_per_m_k": {"100 K": 0.468, "150 K": 0.643, "200 K": 0.762, "250 K": 0.847, "300 K": 0.911, "400 K": 0.998, "500 K": 1.05, "600 K": 1.09}}, "dielectric_response": {"method": "Perturbation theory in r²SCAN+rVV10 by our DFT code, on a shifted 2×2×2 mesh, with the ions' part from the harmonic modes at Γ. One soft mode can dominate that part in a cell.", "known_error": "These weren't themselves checked against measurements. In 356 oxide cells both constants were a median 2% above those of a method in VASP, whose static constant erred by about 25% against measured oxides. That one was 1.6 to 1.8 times too high for five of nine films with much La or Zr, and only 0.4 to 0.6 of the four highest measured constants, those of Nb₂O₅, SrTa₂O₆, LaLuO₃ and a bismuth borate.", "electronic_dielectric_constant": 2.28, "static_dielectric_constant": 4.23, "mean_born_charges_e": {"Ge": 3.25, "O": -1.63, "Si": 3.27}}, "run_times": ["r²SCAN+rVV10 relaxation, perturbation theory with a field and Allen–Feldman sums in our DFT code (99 atoms): 465 s on 16 vCPUs (AMD EPYC)."]}